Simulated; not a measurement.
{"series": "Si2H6* → 2 SiH3* on CoSi₂(111)", "what_changes": "the layer that covers the face", "about": "These values are gathered from the members' own records, and the series may have further members that aren't given here. A pair of members is compared in the methods that have both. The methods disagree on it if two put it in opposite orders, each by more than any stated margin, and it's otherwise too close to tell if one is within that margin. Signs are counted likewise. A percentage is null where the mean size is within the margin. Agreement between methods doesn't show that they're right.", "quantities": [{"quantity": "the top above the free molecule, in eV", "methods_and_checks": ["Plane-wave PAW DFT. rev-vdW-DF2 made the structures and vibrations, from starts that learned potentials proposed, and r²SCAN+rVV10, optB88-vdW and RPBE are single points on those structures. optB88-vdW is close kin to rev-vdW-DF2, so their agreement shows little. RPBE has no dispersion, so it binds large fragments too weakly, to the slab and to each other. A star marks what is adsorbed. Energies are electronic, with no zero-point energy unless they say so. PET-MAD ran with D3 dispersion. A covered cell keeps its whole layer, and no barrier to getting through that is counted. Against 15 barriers of small molecules on Ru, Rh, Ir and NiAl, derived from measurements (three are those of functionals that match molecular beams, one of them RPBE), the mean absolute error was 0.41 eV (46% of the mean size) in rev-vdW-DF2, 0.50 (55%) in r²SCAN+rVV10, 0.35 (39%) in optB88-vdW and 0.16 (18%) in RPBE. On average rev-vdW-DF2 put the 7 from the gas 0.56 eV (77%) too low, the 5 splittings on the surface 0.29 eV (31%) too low and the 3 recombinations 0.28 eV (22%) too high. In rev-vdW-DF2, 29 differences between them of over 0.2 eV (0.87 on average) were 58% off, and 86% had the right sign. So rev-vdW-DF2 missed our pass mark (0.2 eV and 25%, with differences under 50% off and 85% right in sign). RPBE met it. Trends between faces are barely tested. No measured case had a halogen, a precursor or a large ligand, or was on Mo or a silicide. That check is of clean faces. Among spectators only two values were checked, water's binding among O on Ru and CO's barrier to burning among O on Rh (with 0.44 of a layer, against the measured 0.5), and the mean absolute error was 0.18 eV (20% of the mean size) in rev-vdW-DF2, 0.33 (37%) in r²SCAN+rVV10, 0.18 (21%) in optB88-vdW and 0.27 (30%) in RPBE. These are too few for a pass."], "members": [{"member": "none", "rev-vdW-DF2": 0.4, "r²SCAN+rVV10": 0.39, "optB88-vdW": 0.44, "RPBE": 1.17}, {"member": "iPr-dad*, 1 in the cell, or 0.7 a nm² (iPr-dad is 1,4-diisopropyl-1,4-diazabutadiene, C8H16N2)", "rev-vdW-DF2": 0.32, "r²SCAN+rVV10": 0.33, "optB88-vdW": 0.33, "RPBE": 1.22}, {"member": "iPr-amd*, 2 in the cell, or 1.3 a nm² (iPr-amd is N,N'-diisopropylacetamidinate, C8H17N2)", "rev-vdW-DF2": 0.71, "r²SCAN+rVV10": 0.62, "optB88-vdW": 0.76, "RPBE": 2.34}, {"member": "PF3*, 2 in the cell, or 1.8 a nm²", "rev-vdW-DF2": 0.38, "r²SCAN+rVV10": 0.37, "optB88-vdW": 0.39, "RPBE": 1.35}, {"member": "(Cp)*, 4 in the cell, or 2.7 a nm² (Cp is cyclopentadienyl, C5H5)", "note": "Its own record lists doubts. ", "rev-vdW-DF2": 1.25, "r²SCAN+rVV10": 1.66, "optB88-vdW": 0.84, "RPBE": 1.98}, {"member": "Me-amd*, 4 in the cell, or 2.7 a nm² (Me-amd is N,N'-dimethylacetamidinate, C4H9N2)", "note": "On the lowest proposed path DFT found no saddle, and its products relaxed straight back to the reactants. The path may rise further, so the barrier is a lower bound for it. Its own record lists doubts. ", "r²SCAN+rVV10": 0.57, "optB88-vdW": 0.09, "RPBE": 1.19}, {"member": "(EtCp)*, 5 in the cell, or 3.4 a nm² (EtCp is ethylcyclopentadienyl, C7H9)", "note": "Its own record lists doubts. ", "rev-vdW-DF2": 1.69, "r²SCAN+rVV10": 1.76, "optB88-vdW": 1.7, "RPBE": 3.42}, {"member": "CO*, 4 in the cell, or 3.6 a nm²", "rev-vdW-DF2": 0.77, "r²SCAN+rVV10": 0.81, "optB88-vdW": 0.76, "RPBE": 1.7}, {"member": "(Cp)*, 6 in the cell, or 4.0 a nm² (Cp is cyclopentadienyl, C5H5)", "note": "On the lowest proposed path DFT found no saddle, and its products relaxed straight back to the reactants. The path may rise further, so the barrier is a lower bound for it. Its own record lists doubts. ", "rev-vdW-DF2": 1.57, "r²SCAN+rVV10": 1.63, "optB88-vdW": 1.42, "RPBE": 2.88}, {"member": "CH2CHCH2*, 7 in the cell, or 6.3 a nm²", "note": "On the lowest proposed path DFT found no saddle, and its products relaxed straight back to the reactants. The path may rise further, so the barrier is a lower bound for it. Its own record lists doubts.", "rev-vdW-DF2": 2.51, "r²SCAN+rVV10": 2.56, "optB88-vdW": 2.34, "RPBE": 3.12}, {"member": "Cl*, 11 in the cell, or 9.9 a nm²", "note": "On the lowest proposed path DFT found no saddle, and its products relaxed straight back to the reactants. The path may rise further, so the barrier is a lower bound for it. Its own record lists doubts. ", "rev-vdW-DF2": 3.92, "r²SCAN+rVV10": 4.18, "optB88-vdW": 3.83, "RPBE": 5.04}, {"member": "Si*, 18 in the cell, or 16.1 a nm²", "rev-vdW-DF2": 0.68, "r²SCAN+rVV10": 0.66, "optB88-vdW": 0.72, "RPBE": 1.52}]}]}